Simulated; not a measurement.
{"formula": "V4Cr2Al3C3", "space_group": "C2/c", "property": "Bader charges", "method": {"name": "r²SCAN, with Bader's analysis of the density", "program": "our DFT code", "known_error": "In our tests on over 100 crystals, our DFT code's and VASP's mean charges of an element differed by 0.01 e in the median, and by about 0.3 e at most, in perchlorates, where our DFT code's match a calculation with all the electrons."}, "notes": ["A Bader charge is not an oxidation state: in a salt it's usually smaller, and in an alloy it also counts how the atoms share the space.", "Our own script averages the atoms' charges, and gives any maximum of the density on a bond between two like atoms of a non-metal or metalloid to those atoms.", "Electrons between the atoms, as in an electride, count as an atom's unless the density has a maximum there.", "The remaining notes are on the crystal's structure and ground state.", "r²SCAN puts the magnetic metals Cr, Fe and Co too low in energy beside many of their compounds, so one that has been made can seem unstable, most of all where that element is among its competing phases.", "r²SCAN can give a metal moments that are too large, or that the real one lacks, and can choose the wrong order."], "structure": {"cell": {"a": 8.657, "b": 4.993, "c": 13.28, "beta": 102.57}, "sites": [["V", "8f", 0.1119, 0.0851, 0.0856], ["V", "8f", 0.2219, 0.0829, 0.4143], ["Cr", "8f", 0.0539, 0.4171, 0.9147], ["Al", "4e", 0, 0.9085, 0.25], ["Al", "8f", 0.1619, 0.4221, 0.25], ["C", "4c", 0.25, 0.25, 0], ["C", "8f", 0.0836, 0.2493, 0.5001]], "relaxed_in": "r²SCAN", "starting_structure": "a calculated one from the Open Quantum Materials Database"}, "values": {"mean_charges_e": {"V": 1.06, "Cr": 0.56, "Al": -0.11, "C": -1.69}, "mean_basin_volumes_Å3": {"V": 10.0, "Cr": 11.3, "Al": 15.7, "C": 10.1}}, "ground_state": {"method": "r²SCAN", "program": "our DFT code", "energy_above_hull_meV_per_atom": 58, "magnetic_order": "antiferromagnetic"}, "run_times": {"this_property": ["Our DFT code, r²SCAN single point with Bader charges (48 atoms, 176 k-points, spin-polarised): 8.3 min on 16 vCPUs (AMD EPYC)."]}}